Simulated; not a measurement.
{"formula": "K2NaPaTe4", "space_group": "P2/m", "property": "relaxed structure and formation energy", "method": {"name": "r²SCAN+rVV10", "program": "dft", "known_error": "On compounds of Pa to Cm in our tests, with or without rVV10, it missed over 50 measured formation enthalpies by 0.07 to 0.08 eV per atom and 147 volumes by 2.2% on average. Its competing phases and elements may have used any of our builds. Put on one zero, their energies agreed within 0.13 meV per atom in nine of ten, but about one magnetic run in fifty ended in another state."}, "notes": ["A learned potential took the relaxation's first steps, and DFT finished it. No distortion of lower symmetry was looked for, except any that an order of spins or orbitals brings, so the crystal may be unstable against one.", "The values with spin–orbit coupling rest on a further run, with no atom moved. All the others leave it out. With Pa to Cm we haven't tested the coupling's effect on the formation energy against measurement, and it can differ much between functionals and between programs.", "The hull is built from a list of measured and predicted phases of these elements, in the same method. Most of those were relaxed by a learned potential and then loosely by DFT, which in a few left the potential's cell as it was.", "In our tests the cohesive energies of Th to Cm missed by up to 1 eV per atom.", "A label such as K1 counts that element's sites, in the structure's order.", "The formation energy is relative to bcc K, bcc Na, tetragonal Pa and trigonal Te.", "Our list of phases has no other structure of this formula, so none was compared.", "Few compounds of Pa have been made, so a missing competing phase is likelier than usual.", "Protactinium has no stable isotope, so this crystal is radioactive.", "Without spin–orbit coupling, a narrow gap in r²SCAN+rVV10 of a compound of Sb, Te, Hg or Tl can be too wide as well as too narrow.", "With spin–orbit coupling a gap in r²SCAN+rVV10 is usually too narrow, so it needn't be nearer the real one than the gap without."], "structure": {"cell": {"a": 7.843, "b": 4.575, "c": 8.37, "beta": 107.63}, "sites": [["K", "1a", 0, 0, 0], ["K", "1e", 0.5, 0.5, 0], ["Na", "1f", 0, 0.5, 0.5], ["Pa", "1g", 0.5, 0, 0.5], ["Te", "2m", 0.2618, 0, 0.7105], ["Te", "2n", 0.2784, 0.5, 0.2922]], "relaxed_in": "r²SCAN+rVV10", "before_relaxation": {"source": "a calculated one from the Alexandria database", "space_group": "P2/m", "cell": {"a": 7.987, "b": 4.635, "c": 8.485, "beta": 107.83}, "sites": [["K", "1a", 0, 0, 0], ["K", "1e", 0.5, 0.5, 0], ["Na", "1f", 0, 0.5, 0.5], ["Pa", "1g", 0.5, 0, 0.5], ["Te", "2m", 0.2643, 0, 0.7073], ["Te", "2n", 0.2834, 0.5, 0.2957]]}}, "values": {"formation_energy_eV_per_atom": -1.179, "energy_above_hull_meV_per_atom": 19, "cohesive_energy_eV_per_atom": 3.66, "band_gap_eV": 0.96, "gap_is_direct": false, "least_direct_gap_eV": 1.1, "density_g_per_cm3": 4.89, "volume_Å3_per_atom": 35.78, "magnetic_order": "none", "formation_energy_with_spin_orbit_eV_per_atom": -1.188, "band_gap_with_spin_orbit_eV": 0.69, "least_direct_gap_with_spin_orbit_eV": 0.91, "dimensions_of_bonding": 3, "is_polar": false, "nearest_neighbours_Å": {"Pa–Te": 2.93, "Na–Te": 3.18, "K–Te": 3.4}, "neighbours": {"K1": "6 Te (4 at 3.57 and 2 at 3.62 Å) [KTe₆ octahedron, angles 80 to 100°]", "K2": "6 Te (2 at 3.40 and 4 at 3.44 Å) [KTe₆ octahedron, angles 77 to 103°]", "Na": "6 Te (2 at 3.18 and 4 at 3.22 Å) [NaTe₆ octahedron, angles 82 to 98°]", "Pa": "6 Te (2 at 2.93 and 4 at 3.07 Å) [PaTe₆ octahedron, angles 84 to 96°]", "Te1": "1 Pa at 2.93 Å, 2 Na at 3.22 Å and 3 K (2 at 3.44 and 1 at 3.62 Å)", "Te2": "2 Pa at 3.07 Å, 1 Na at 3.18 Å and 3 K (1 at 3.40 and 2 at 3.57 Å)"}, "lowest_mixture_of_other_formulas": [{"formula": "K3PaTe4", "space_group": "P2/c", "share_of_atoms": 0.667, "formation_energy_eV_per_atom": -1.236, "structure_is_by_analogy": true}, {"formula": "Na3PaTe4", "space_group": "P2/c", "share_of_atoms": 0.333, "formation_energy_eV_per_atom": -1.119, "structure_is_from": "Alexandria"}], "energy_above_that_mixture_meV_per_atom": 19}, "notes_on_the_results": {"notes": ["Through its 6 Te, Na shares edges with 2 Na and 4 Pa. Through its 6 Te, Pa shares edges with 4 Na and 2 Pa. That count leaves out K.", "No moments survive from a start with parallel spins.", "The band gap is indirect, from a point near k = (0.29, 0, −0.38) to the zone-boundary point k = (0.5, 0.5, −0.5). The least direct gap lies at a point near k = (0.29, 0, −0.38). Here k is in the reciprocal axes of the conventional cell."]}, "run_times": {"relaxation_and_ground_state": ["The learned potential PET-MAD, first guess at the structure, which DFT may not use (8 atoms): 8 s on 4 vCPUs (AMD EPYC).", "r²SCAN+rVV10 single point, 3 runs (8 atoms): from 14 s (48 k-points) to 29 s (128 k-points) on 4 vCPUs (Intel Xeon), summing to 69 s.", "r²SCAN+rVV10 relaxation, 2 runs (8 atoms): 10 s (140 k-points, 2 steps) and 15 s (72 k-points, 7 steps) on 16 vCPUs (AMD EPYC).", "r²SCAN+rVV10 single point with band energies (8 atoms, 80 k-points, bands at 139 k-points): 14 s on 16 vCPUs (Intel Xeon).", "r²SCAN+rVV10 single point with band energies (8 atoms, 80 k-points, bands at 16 k-points): 22 s on 4 vCPUs (Intel Xeon).", "r²SCAN+rVV10+SOC single point with band energies, 2 runs (8 atoms, 48 k-points): 5 s (bands at 15 k-points) and 18 s (with a search for the band edges over many further k-points) on 16 vCPUs.", "Together these used 23 vCPU-minutes."]}}